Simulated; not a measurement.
{"formula": "Y2O3", "space_group": "Ia-3", "property": "vacancy", "of": {"defect": "O vacancy", "charge": 0}, "method": {"name": "r²SCAN supercell, relaxed in a fixed cell", "program": "our DFT code", "known_error": "In 25 pure metals the vacancy's energy was 0.3 eV from the measured one on average and up to 1.1 eV off, and O's in twelve oxides 0.8 eV and up to 1.9; no alloy or metallic compound was checked, and of magnetic compounds only two oxides, whose O vacancies were 0.3 and 0.9 eV too high."}, "notes": ["It is in a supercell of 80 atoms that repeats every 10.6 Å.", "In the compound the chemical potential of O is at most its element's, and wherever it is lower, the vacancy costs less by as much.", "Only the neutral defect was calculated, though in a crystal with a gap a charged one may cost less.", "The remaining notes are on the crystal's structure and ground state.", "The gap in r²SCAN is typically 20 to 30% too narrow, by our tests."], "caution": "The crystal's structure or ground state is in some doubt; see the notes after the results.", "structure": {"cell": {"a": 10.61}, "sites": [["Y", "8a", 0, 0, 0], ["Y", "24d", 0.2825, 0, 0.25], ["O", "48e", 0.0983, 0.1408, 0.6299]], "relaxed_in": "r²SCAN", "starting_structure": "a measured one from the Crystallography Open Database"}, "values": {"formation_energy_with_its_atom_put_in_its_element_eV": 7.02, "the_same_with_no_atom_moved_eV": 7.12, "element_as": "O₂ molecules", "change_of_net_moment_muB": 0.0}, "ground_state": {"method": "r²SCAN", "program": "our DFT code", "energy_above_hull_meV_per_atom": 0, "magnetic_order": "none"}, "notes_on_the_results": {"notes": ["Relaxing moves the nearest atoms: 4 Y by 0.05 Å outwards on average.", "The crystal's gap in r²SCAN is 4.67 eV, and the vacancy leaves 2.0 electrons in it, about 3.3 eV above the valence band.", "A learned potential (PET-OMat) gave DFT its first guess, and found no other low minimum by pushing the atoms around this vacancy.", "The remaining notes are on the crystal's structure and ground state.", "Only estimates put some other structures of this formula higher, so one may still be lower. They rest partly on a stored DFT result in ABINIT's r²SCAN, shifted by a fit to the scale of our DFT code's r²SCAN, and partly on structures that a learned potential relaxed, and DFT didn't."]}, "run_times": {"this_property": ["The learned potential PET-OMat, relaxations of a supercell with a vacancy (79 atoms, 1 defect position): 34 s on 16 vCPUs (AMD EPYC).", "Our DFT code, r²SCAN relaxation in a fixed cell, 2 runs (4 k-points): 94 s (80 atoms, 4 steps) and 2.6 min (79 atoms, 6 steps) on 16 vCPUs.", "Our DFT code, r²SCAN single point, 4 runs (79 atoms): from 13 s (4 k-points) to 2.2 min (4 k-points, spin-polarised) on 16 vCPUs, summing to 5.0 min.", "Our DFT code, r²SCAN single point, 2 runs (40 atoms): 9 s (2×2×2 k-mesh) and 20 s (54 k-points) on 4 vCPUs (AMD EPYC).", "Together these used 2.6 vCPU-hours.", "Its runs, timed or not, include those on the perfect crystal, but not any shared ones behind its element's energy."]}}